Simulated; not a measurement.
{"formula": "PrNi5Sn", "space_group": "P6_3/mmc", "property": "Bader charges", "method": {"name": "r²SCAN, with Bader's analysis of the density", "program": "our DFT code", "known_error": "In our tests on ten compounds of lanthanides with 4f in the core, our DFT code's charge on the lanthanide was 0.03 to 0.08 e higher than VASP's, and no other element's differed by more."}, "notes": ["Sites are numbered by element in the order of the structure's list, and are given only where an element's atoms differ by 0.05 e or more.", "A Bader charge is not an oxidation state: in a salt it's usually smaller, and in an alloy it also counts how the atoms share the space.", "Our own script averages the atoms' charges, and gives any maximum of the density on a bond between two like atoms of a non-metal or metalloid to those atoms.", "Electrons between the atoms, as in an electride, count as an atom's unless the density has a maximum there.", "The values leave out spin–orbit coupling.", "The remaining notes are on the crystal's structure and ground state.", "Pr is calculated as trivalent, with its 4f electrons held in the core, so their moment and levels are left out. Its PAW file is pslibrary's, regenerated with an added f projector that was set by agreement with VASP.", "The ground state's values with spin–orbit coupling are our DFT code's without it, plus the changes that VASP finds in r²SCAN, since our DFT code can't add it with our PAW files that hold 4f electrons in the core.", "r²SCAN can give a metal moments that are too large, or that the real one lacks, and can choose the wrong order."], "caution": "The crystal's structure or ground state is in some doubt; see the notes after the results.", "structure": {"cell": {"a": 4.907, "c": 19.619}, "sites": [["Pr", "2a", 0, 0, 0], ["Pr", "2c", "1/3", "2/3", 0.25], ["Ni", "2b", 0, 0, 0.25], ["Ni", "2d", "1/3", "2/3", 0.75], ["Ni", "4f", "1/3", "2/3", 0.5446], ["Ni", "12k", 0.1664, 0.3328, 0.6474], ["Sn", "4f", "1/3", "2/3", 0.0874]], "relaxed_in": "r²SCAN", "starting_structure": "a calculated one from the Materials Project"}, "values": {"mean_charges_e": {"Pr": 1.47, "Ni": -0.32, "Sn": 0.13}, "charges_of_unlike_sites_e": {"Ni1": -0.29, "Ni2": -0.25, "Ni3": -0.42, "Ni4": -0.31}, "mean_basin_volumes_Å3": {"Pr": 17.9, "Ni": 13.0, "Sn": 19.1}}, "ground_state": {"method": "r²SCAN", "program": "our DFT code", "energy_above_hull_meV_per_atom": 16, "magnetic_order_without_4f_moments": "antiferromagnetic", "kind_of_order_is_decided_in_this_method": false}, "notes_on_the_results": {"notes": ["The remaining notes are on the crystal's structure and ground state.", "The magnetic order is undecided, since the lowest states are too close to rank with confidence."]}, "run_times": {"this_property": ["Our DFT code, r²SCAN single point with Bader charges (28 atoms, 300 k-points, spin-polarised): 3.6 min on 16 vCPUs (AMD EPYC)."]}}